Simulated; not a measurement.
{"formula": "SnSiO3", "space_group": "R-3", "property": "lattice thermal conductivity", "of": {"temperature_K": 300}, "method": {"name": "the phonons' Boltzmann equation with three-phonon, four-phonon and isotope scattering, and wave-like tunnelling between branches, on forces from r²SCAN+rVV10", "program": "The DFT code, phono3py 4.13 and FourPhonon 1.3, with our own scripts for the force constants", "known_error": "Our test against measurement left out runs that failed such a check."}, "notes": ["The crystal is taken as perfectly ordered, and any mixing of its elements on one kind of site, as in a solid solution, would usually lower the conductivity, and greatly if their masses differ widely.", "Wavevectors q are in the reciprocal axes of the conventional cell.", "The values leave out spin–orbit coupling.", "The remaining notes are on the crystal's structure and ground state.", "The gap in r²SCAN+rVV10 is typically 20 to 30% too narrow, by our tests."], "caution": "Some of these results are doubtful; see the notes after them.", "structure": {"cell": {"a": 4.69, "c": 20.961}, "sites": [["Sn", "6c", 0, 0, 0.1043], ["Si", "6c", 0, 0, 0.3333], ["O", "18f", 0.0003, 0.3714, 0.0466]], "relaxed_in": "r²SCAN+rVV10", "starting_structure": "a calculated one from the Open Quantum Materials Database"}, "values": {"conductivity_W_per_m_K": null}, "ground_state": {"method": "r²SCAN+rVV10", "program": "dft", "energy_above_hull_meV_per_atom": 50, "magnetic_order": "none"}, "notes_on_the_results": {"notes": ["The conductivity isn't settled, since the mesh of phonons is too coarse for it.", "The solution itself came to 19.6 W/(m K), as a mean over directions. That and the figures below may be far off, and count as no values. The force constants were fitted to the forces in 142 randomly displaced supercells, with Born charges found by perturbation theory with r²SCAN.", "By direction, the solution came to 26.0 W/(m K) in the plane of a and b, and 6.77 along c. These values by direction aren't settled, since the mesh of phonons is too coarse for them.", "The heat capacity is 2.08 MJ/(m³ K). In displacements as large as classical thermal motion's, the cubic forces are 11% of the harmonic ones. The strongest bonds set that figure, which says little of a loosely held atom. Over all the modes, most of which carry little heat, the phonons' widths are on average 1.0% of their frequencies. Four-phonon collisions make 2% of the scattering of those that carry the heat.", "Half of the heat is carried by phonons below 56 cm⁻¹, and nine tenths below 203, in a spectrum that reaches 925. Half is carried by free paths of over 120 nm, in modes that hold 0.91% of the heat capacity. Half is carried by phonons that are faster than 3.3 km/s, and half by those that live longer than 42 ps. These medians follow whichever modes still carry the heat, so more scattering can raise them.", "By frequency, in steps of 50 cm⁻¹ from zero, the shares of the heat are 32, 49, 4, 5, 2, 1, 1 and 1%, with 4% above 400. By branch, counted from the lowest at each wavevector, the first 6 carry 22, 25, 37, 0, 1 and 1%, and the other 24 together 14%.", "These are the 8 modes with the largest shares of the heat on this mesh of 1,089 wavevectors, each with its number of equivalent wavevectors, its frequency, speed and lifetime, and their joint share: branch 3 at q = (1/11, 0, 0), ×6, 54 cm⁻¹, 6.8 km/s, 86 ps, 6.6%; branch 3 at q = (0, 0, 1/3), ×2, 13 cm⁻¹, 2.3 km/s, 2,800 ps, 5.8%; branch 3 at q = (1/11, 0, 1/3), ×6, 56 cm⁻¹, 6.5 km/s, 75 ps, 4.3%; branch 3 at q = (0, 1/11, 1/3), ×6, 54 cm⁻¹, 6.5 km/s, 71 ps, 4.0%; branch 2 at q = (1/11, 0, 0), ×6, 33 cm⁻¹, 4.3 km/s, 110 ps, 3.4%; branch 2 at q = (0, 1/11, 1/3), ×6, 36 cm⁻¹, 4.3 km/s, 110 ps, 2.6%; branch 2 at q = (1/11, 0, 1/3), ×6, 34 cm⁻¹, 4.2 km/s, 110 ps, 2.5%; branch 3 at q = (1/11, 0, 2/3), ×6, 60 cm⁻¹, 6.0 km/s, 50 ps, 1.9%. The modes nearest Γ also stand for the longer waves that the mesh misses, so their shares, and those of the lowest frequencies, depend on the mesh.", "It would be 8% higher with one isotope of each element, and 5% higher by relaxation times. Tunnelling between modes gives 2% of it, or 0.35 W/(m K), which is left out of the shares of the heat above. Our own correction for the longest sound waves, which phono3py's mesh samples poorly, gives 13% of the conductivity. In grains of 100 nm, whose walls scatter every phonon, it is 9.57 W/(m K), or 49% as much. That includes 0.29 W/(m K) of tunnelling, which was calculated again with the walls' scattering added to the modes' widths. Of the heat in those grains, tunnelling aside, half is carried below 86 cm⁻¹ and nine tenths below 386, and the lowest three branches carry 66%. No value is given without four-phonon scattering, since it came out over three times as high or unphysical, as can happen where a mode has almost no three-phonon decay on the mesh.", "By the fitted force constants, the lowest optical mode at Γ is 125 cm⁻¹, moving the atoms mostly perpendicular to c, with 99% of its kinetic energy on Sn; and the lowest mode of the waves that double the cell, at q = (0, 0, 3/2), is 35 cm⁻¹, moving the atoms mostly perpendicular to c, with 59% of its kinetic energy on Sn, 26% on O and 15% on Si. Under 40 cm⁻¹ the fit can be off by tens of cm⁻¹, and can hide a weak instability. A mode can be low because its atoms are heavy, so these shares needn't show which atom is held most loosely.", "A separate calculation of its harmonic spectrum, by frozen waves, found no imaginary mode at its own wavevectors.", "The remaining notes are on the crystal's structure and ground state.", "Another structure of this formula, one from the Materials Project in space group P2/c, lies 12 meV per atom below the crystal."]}, "run_times": {"this_property": ["Drawing of randomly displaced supercells: 2 s on 4 vCPUs (AMD EPYC).", "r²SCAN+rVV10 single point, 140 runs: from 4 s (30 atoms, 16 k-points) to 16 s (50 atoms, 16 k-points) on 16 vCPUs (AMD EPYC), summing to 21 min.", "r²SCAN+rVV10 single point, 6 runs: from 12 s (30 atoms, 12 k-points) to 15 s (40 atoms, 2×2×2 k-mesh) on 4 vCPUs (AMD EPYC), summing to 79 s.", "r²SCAN DFPT permittivity and Born charges with their ground state (10 atoms, 81 k-points, further k-points of its own for the field's response): 11 s on 16 vCPUs (AMD EPYC).", "phono3py and FourPhonon, phonon Boltzmann transport with three-phonon scattering and randomly sampled four-phonon processes, after a fit of force constants to given forces (10 atoms, 1,089 three-phonon q-points): 8.9 min on 16 vCPUs (AMD EPYC).", "Together these used 8.1 vCPU-hours."]}}